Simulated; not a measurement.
{"formula": "Sc2Mo4Al3C3", "space_group": "Cmcm", "property": "plasma frequency and Fermi velocity", "method": {"name": "r²SCAN", "program": "The DFT code and BoltzTraP2 26.3.1", "known_error": "In our tests on 28 metals, its plasma frequencies missed the measured ones by 13% in the median and were mostly too high, most of all in the magnets Fe and FeSn, at 1.7 and 2.6 times the measured."}, "notes": ["BoltzTraP2 interpolated the bands from 785 irreducible k-points. The sums over the Fermi surface are at 300 K, without spin–orbit coupling. The plasma frequency is Drude's, unscreened. All electrons are taken to have one mean free path λ, which isn't calculated. Correlations that make electrons heavier are left out."], "values": {"plasma_frequency_eV": 2.09, "rms_fermi_velocity_1e5_m_per_s": 1.99, "resistivity_times_mean_free_path_1e-16_ohm_m2": 24.9, "lowest_plasma_frequency_eV": 1.8, "highest_plasma_frequency_eV": 2.49, "resistivity_times_mean_free_path_along_best_axis_1e-16_ohm_m2": 19.7, "resistivity_times_mean_free_path_along_worst_axis_1e-16_ohm_m2": 28.9}, "structure": {"cell": {"a": 9.359, "b": 5.371, "c": 13.535}, "sites": [["Sc", "8f", 0, 0.3379, 0.1107], ["Mo", "16h", 0.1616, 0.1725, 0.5789], ["Al", "4c", 0, 0.8126, 0.25], ["Al", "8g", 0.2431, 0.0826, 0.25], ["C", "4a", 0, 0, 0], ["C", "8e", 0.3318, 0, 0]], "relaxed_in": "r²SCAN", "starting_structure": "a calculated one from the Materials Project"}, "ground_state": {"method": "r²SCAN", "program": "dft", "energy_above_hull_meV_per_atom": 0, "magnetic_order": "none"}, "notes_on_the_results": {"notes": ["The plasma frequency is 2.49 eV along c, 1.91 along b and 1.80 along a, with a root mean square of 2.09. On their own k-mesh, these sums have 0.59 states per eV and atom at the Fermi level.", "The resistivity times λ is 19.7 × 10⁻¹⁶ Ω m² along c, 28.4 along b and 28.9 along a, with a harmonic mean of 24.9."]}, "run_times": {"this_property": ["r²SCAN single point with band energies, 7 runs (24 atoms, 120 k-points): from 15 s (bands at 50 k-points) to 62 s (bands at 785 k-points) on 16 vCPUs (AMD EPYC), summing to 4.9 min.", "BoltzTraP2, band interpolation and Boltzmann transport, 4 runs (24 atoms, 10 bands): from 4 s (50 irreducible k-points) to 8 s (785 irreducible k-points) on 4 vCPUs (AMD EPYC), summing to 21 s.", "Together these used 80 vCPU-minutes."]}}